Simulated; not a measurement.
{"formula": "Rb2CaEuBi2", "space_group": "P-4m2", "property": "electric field gradients and quadrupole couplings", "method": {"name": "r²SCAN+rVV10", "program": "dft", "known_error": "In our tests on 74 crystals, none a known magnet or with a U, 83 quadrupole couplings lay typically 10% from the measured ones, but small ones can be far off, and in four salts with nearly degenerate d orbitals Fe's Mössbauer splittings were mostly 1.6 to 3 times too large."}, "notes": ["The gradients are for atoms at rest. Vzz is the tensor's principal value of largest size. A coupling is the size of eQVzz/h, for the isotope's tabulated quadrupole moment Q (Stone, IAEA, INDC(NDS)-0833, 2021, and for Bi arXiv:2503.19488). The gradients are calculated with harder PAW data than usual, which can change the gradients at elements other than Bi by about a tenth.", "Spin–orbit coupling is left out, which can move the gradients at and beside Eu and Bi. In our tests it moved some heavy elements' by next to nothing, and Bi's in Bi₂Se₃ by over half.", "We haven't compared a gradient at Eu with measurement, so the known error doesn't cover it.", "The gradients are those of the magnetic state, whose order, uneven filling of the orbitals or slight distortion can give a site a gradient or an asymmetry that the structure's symmetry forbids. Where it makes a site's atoms differ, the largest is given. An NQR line leaves out the hyperfine field of that order, which would split it.", "The remaining notes are on the crystal's structure and ground state.", "r²SCAN can make the volume of a compound of divalent Eu 5% too small.", "r²SCAN puts europium's filled 4f states too high, so the real gap may be much wider than r²SCAN's.", "The ground state's two gaps alone don't show whether spin–orbit coupling has inverted the bands.", "With spin–orbit coupling a gap in r²SCAN+rVV10 is usually too narrow, unless the bands are inverted, so it needn't be nearer the real one than the gap without.", "r²SCAN+rVV10 can choose the wrong magnetic order, or give one to a crystal that really has none."], "structure": {"cell": {"a": 5.496, "c": 8.646}, "sites": [["Rb", "2g", 0, 0.5, 0.3653], ["Ca", "1a", 0, 0, 0], ["Eu", "1b", 0.5, 0.5, 0], ["Bi", "2g", 0, 0.5, 0.796]], "relaxed_in": "r²SCAN+rVV10", "starting_structure": "a calculated one from the Open Quantum Materials Database"}, "values": {"sites": {"Rb": {"Vzz_1e21_V_per_m2": 0.33, "asymmetry": 0.43, "isotope": "87Rb", "quadrupole_coupling_size_MHz": 1.07, "highest_NQR_line_MHz": 0.552}, "Ca": {"Vzz_1e21_V_per_m2": 1.39, "asymmetry": 0.0, "isotope": "43Ca", "quadrupole_coupling_size_MHz": 1.37, "highest_NQR_line_MHz": 0.293}, "Eu": {"Vzz_1e21_V_per_m2": 4.95, "asymmetry": 0.0, "isotope": "151Eu", "quadrupole_coupling_size_MHz": 108, "highest_NQR_line_MHz": 32.4}, "Bi": {"Vzz_1e21_V_per_m2": -15.5, "asymmetry": 0.34, "Vzz_axis": "at right angles to c", "isotope": "209Bi", "quadrupole_coupling_size_MHz": 158, "highest_NQR_line_MHz": 26.2}}}, "ground_state": {"method": "r²SCAN+rVV10", "program": "dft", "energy_above_hull_meV_per_atom": 9, "magnetic_order": "antiferromagnetic"}, "notes_on_the_results": {"notes": ["By Löwdin's projections, Bi's p orbital along the axis of Vzz holds 1.45 electrons, and the two across it 1.43 each on average. These counts move charge from anions to cations, so they compare only between sites with like neighbours, and to about 0.03 electron. In our tests an imbalance of under 0.2 electron followed the gradient poorly."]}, "run_times": {"this_property": ["r²SCAN+rVV10 single point with electric field gradients (12 atoms, 75 k-points, spin-polarised, 800 eV cutoff): 1.7 min on 16 vCPUs (AMD EPYC).", "r²SCAN+rVV10 single point (12 atoms, 75 k-points, spin-polarised): 24 s on 16 vCPUs (AMD EPYC).", "Together these used 33 vCPU-minutes."]}}